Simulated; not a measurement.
{"formula": "LiNbO3", "space_group": "R-3", "property": "relaxed structure and formation energy", "method": {"name": "r²SCAN", "program": "dft", "known_error": "On oxides and halides in our tests, it missed measured formation enthalpies by 0.07 eV per atom and volumes by 1% on average. Its competing phases and elements may have used one too. Put on one zero, their energies agreed within 0.13 meV per atom in nine of ten, but about one magnetic run in fifty ended in another state."}, "notes": ["The hull is built from a list of measured and predicted phases of these elements, in the same method. Most of those were relaxed by a learned potential and then loosely by DFT, which in a few left the potential's cell as it was.", "In our tests the cohesive energies of 22 transition metals missed by 0.4 eV per atom on average, and a compound carries its elements' errors in proportion.", "The formation energy is relative to bcc Li, bcc Nb and O₂ molecules.", "A real form can lie above another if it is made at high pressure or temperature. DFT can also misrank two forms, as r²SCAN puts rutile above anatase, and hcp Co above bcc.", "In a wide-gap oxide of Ti, V, Nb, Ta, Mo or W, the gap in r²SCAN is typically 0 to 15% below the measured edge of absorption, by our tests."], "structure": {"cell": {"a": 5.209, "c": 14.218}, "sites": [["Li", "6c", 0, 0, 0.1432], ["Nb", "6c", 0, 0, 0.3562], ["O", "18f", 0.0289, 0.3173, 0.2556]], "relaxed_in": "r²SCAN", "before_relaxation": {"source": "a measured one from the Crystallography Open Database", "space_group": "R-3", "cell": {"a": 5.212, "c": 14.356}, "sites": [["Li", "6c", 0, 0, 0.121], ["Nb", "6c", 0, 0, 0.3543], ["O", "18f", 0.013, 0.308, 0.262]]}}, "values": {"formation_energy_eV_per_atom": -2.766, "energy_above_hull_meV_per_atom": 31, "cohesive_energy_eV_per_atom": 6.07, "band_gap_eV": 4.42, "gap_is_direct": true, "least_direct_gap_eV": 4.42, "density_g_per_cm3": 4.41, "volume_Å3_per_atom": 11.14, "magnetic_order": "none", "dimensions_of_bonding": 3, "is_polar": false, "nearest_neighbours_Å": {"Nb–O": 1.88, "Li–O": 2.14}, "neighbours": {"Li": "6 O (3 at 2.14 and 3 at 2.25 Å) [LiO₆ octahedron, angles 75 to 103°]", "Nb": "6 O (3 at 1.88 and 3 at 2.13 Å) [NbO₆ octahedron, uneven bonds, angles 80 to 104°]", "O": "2 Nb at 1.88 and 2.13 Å and 2 Li at 2.14 and 2.25 Å"}, "shortest_distances_of_other_pairs_Å": {"Li–Nb": 3.03, "Nb–Nb": 3.08, "Li–Li": 3.08}, "lowest_mixture_of_other_formulas": [{"formula": "LiNb3O8", "space_group": "P2_1/c", "share_of_atoms": 0.6, "formation_energy_eV_per_atom": -2.864, "structure_is_from": "the Materials Project"}, {"formula": "Li3NbO4", "space_group": "I-43m", "share_of_atoms": 0.4, "formation_energy_eV_per_atom": -2.628, "structure_is_from": "the Materials Project"}], "energy_above_that_mixture_meV_per_atom": 4}, "measured": ["Measured at an unlisted temperature: a = 5.212 Å and c = 14.356 Å (Kumada et al., Journal of the Ceramic Society of Japan, 1990; COD 9016248). The relaxed volume is 1.1% smaller. In the measured cell, the relaxed fractional coordinates put the farthest atom 0.32 Å from its measured place. One Li atom's 3 nearest O in the measured crystal lie at a mean of 2.01 Å, and in the relaxed one the same atoms lie at a mean of 2.14 Å. Either the calculation or the measurement may be at fault, since published coordinates are often much less sure than the cell.", "Measured on LiNbO3 (R3c): band gap 4.09 eV (UV absorption edge).", "Measured on LiNbO3 (R3c): band gap 4.0 eV (approximate).", "Measured on LiNbO3 (point group 3m, R3c): density 4.7 g/cm³ (single crystal).", "Measured on LiNbO3 (R3c): density 4700 kg/m³ (single crystal, trigonal 3m).", "Measured on LiNbO3 (hexagonal, R3c): formation enthalpy -1365.2 kJ/mol (298 K).", "Measured on LiNbO3 (hexagonal, R3c): formation enthalpy -1365.2 kJ/mol, or -2.8299 eV/atom (298 K).", "Measured on LiNbO3 (rhombohedral, R3c): formation enthalpy -1342 kJ/mol (powder, 298 K, oxide melt solution calorimetry with thermochemical cycle).", "Measured on LiNbO3 (R3c): optical gap 3.78 eV (single crystal, indirect, non-reduced crystal, optical absorption).", "Measured on LiNbO3 (R3c): smallest direct gap 3.8 eV (single crystal, optical absorption).", "Measured on LiNbO3 (R3c): smallest direct gap 4.12 eV (optical absorption).", "Measured on LiNbO3 (R3c): smallest direct gap 4.0 eV (single crystal, 298 K, direct transition).", "Measured: volume 11.26 Å³/atom (diffraction)."], "notes_on_the_results": {"notes": ["DFT reaches this structure both by itself and after a learned potential has taken the relaxation's first steps. No distortion of lower symmetry was looked for, except any that an order of spins or orbitals brings, so the crystal may be unstable against one.", "Through its 6 O, Li shares a face with 1 Nb, edges with 3 Li, and corners with 9 Nb. Through its 6 O, Nb shares a face with 1 Li, edges with 3 Nb, and corners with 9 Li.", "The crystal lies 31 meV per atom above another structure of this formula, a measured one (COD 2101175) in space group R3c. That structure has a formation energy of −2.797 eV per atom and 10.6 Å³ per atom, and is listed with 10 atoms in its primitive cell. On its own mesh of k-points, that structure's gap is 4.0 eV in r²SCAN.", "No moments survive from a start with parallel spins.", "The band gap is direct, at a point near k = (0.5, −0.47, 0.37). Here k is in the reciprocal axes of the conventional cell."]}, "run_times": {"relaxation_and_ground_state": ["r²SCAN single point, 3 runs (10 atoms): from 6 s (98 k-points, spin-polarised) to 8 s (7×7×7 k-mesh) on 4 vCPUs (AMD EPYC), summing to 21 s.", "r²SCAN relaxation, 2 runs (10 atoms, 7 steps): 8 s (4×4×4 k-mesh) and 10 s (98 k-points) on 4 vCPUs (AMD EPYC).", "r²SCAN single point with band energies, 3 runs (10 atoms, 98 k-points): from 6 s (bands at 17 k-points) to 8 s (bands at 91 k-points) on 4 vCPUs (AMD EPYC), summing to 21 s.", "Together these used 4.0 vCPU-minutes."]}}